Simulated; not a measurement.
{"material": "amorphous Si₅₈N₄₂ at 2.911 g/cm³", "family": "covalent amorphous films", "design": {"base": "Si", "second": "N", "second_percent": 42, "third": null, "third_percent": 0, "fourth": null, "fourth_percent": 0, "packing": 105}, "nominal_atomic_percent": {"N": 42.0, "Si": 58.0}, "method": "One cell of this glass, which learned potentials quenched from the melt and DFT then relaxed. One cell's values scatter about the glass's. Springs hindered gas molecules from forming while it was hot, and where there is Si they also hinder any O from bonding to C or H. The density is an input. So fast a quench leaves far more dangling bonds than a real film has, and the composition may really crystallise or unmix. VASP then calculated the cells in r²SCAN+rVV10 at one k-point, without spin. A cell counts as relaxed if no force is over 0.15 eV/Å. A learned potential proposes how the ions follow a strain or a field, and directions in which it slides are pinned. That can leave one cell's modulus a fifth too high. The moduli are Voigt's averages, an upper bound. Neighbours are counted within 0.4 Å of the sum of their covalent radii but not across four-membered rings, and their means are over the atoms other than hydrogen. The mean bond length averages each kind of bond's median, and leaves out bonds to hydrogen. The formation energy is from the elements' crystals and molecules, whose runs had their own cutoff and k-meshes, with no correction. The electrons' responses are plain r²SCAN's. The spectrum is of independent electrons on a finer mesh, with the empty bands raised by HSE06's shift. The index is at 633 nm, from ε∞ in a finite field, with that spectrum's dispersion. A defect's absorption can pull a cell's index below √ε∞.", "check_against_measurements": {"summary": "Against measurements on deposited films, at their measured densities, this method's mean error, and its root-mean-square error in a change, were: Young's modulus 15% high and 31% (9 cases, and 4 with no value); index 31% high and 76% (10 cases, and 7 with no value); dielectric constant κ 4% low and 23% (13 cases, and 1 with no value). Over amorphous materials of all sorts, they were 1% high and 2% for 50 bond lengths, and 1% high and 13% for 53 coordination numbers. The index did no better than predicting no change. No formation energy or thermal conductivity was compared.", "properties": {"Young's modulus": {"bar": "missed, with an error in a change of 31%, against a bar of 22% and 143% for predicting no change", "least_change_taken_as_resolved": "37%"}, "dielectric constant κ": {"bar": "missed, with an error in a change of 23%, against a bar of 15% and 40% for predicting no change", "least_change_taken_as_resolved": "27%"}, "mean bond length": {"bar": "missed, with an error in a change of 2.7% among films, against a bar of 2% and 22% for predicting no change", "least_change_taken_as_resolved": "4%"}, "mean coordination number": {"bar": "missed, with an error in a change of 13% (15% among films), against a bar of 10% and 69% for predicting no change", "least_change_taken_as_resolved": "17%"}}, "failed": {"refractive index": "an error in a change of 76%, against a bar of 3.5% and 18% for predicting no change"}}, "atoms_in_the_cell": {"N": 42, "Si": 58}, "density_g_per_cm3": 2.911, "youngs_modulus_gpa": 213.331, "mean_coordination": 3.6, "mean_bond_length_angstrom": 1.934, "formation_energy_ev_per_atom": -0.65, "pressure_gpa": -0.693, "bulk_modulus_gpa": 140.481, "shear_modulus_gpa": 85.544, "hse06_gap_between_levels_at_gamma_ev": 1.011, "failures": ["It gave no response to a field. Its ε∞ was very uneven or far too large, as a level in the gap can make it, and is left out."], "structure_from_the_learned_potential": {"cubic_cell_side_angstrom": 10.814, "positions_angstrom": {"N": [[1.334, 3.044, 6.15], [3.256, 3.521, 3.961], [0.885, 6.21, 2.64], [6.253, 10.404, 9.847], [0.336, 10.516, 5.073], [9.623, 3.532, 7.501], [7.609, 8.319, 0.41], [2.684, 5.493, 5.69], [5.437, 4.803, 5.57], [8.052, 9.699, 2.891], [0.08, 5.844, 6.509], [10.285, 0.798, 7.498], [3.801, 1.288, 5.386], [7.519, 1.827, 8.868], [1.631, 8.086, 5.768], [8.215, 4.359, 9.655], [5.407, 2.162, 0.241], [8.332, 5.252, 5.373], [10.024, 7.459, 4.401], [10.015, 0.957, 2.352], [7.196, 2.651, 6.072], [7.766, 6.987, 2.958], [5.518, 0.612, 7.402], [8.321, 10.733, 5.691], [1.274, 0.146, 9.545], [10.067, 8.325, 1.692], [2.983, 9.862, 4.218], [7.408, 7.911, 5.671], [9.929, 2.007, 10.056], [4.45, 7.485, 5.084], [5.726, 9.921, 4.735], [7.402, 1.06, 1.087], [8.609, 6.412, 7.872], [1.532, 1.759, 3.669], [9.918, 8.661, 6.844], [7.635, 9.107, 8.299], [4.694, 0.694, 2.612], [9.474, 10.103, 10.151], [5.224, 8.768, 7.308], [7.4, 1.133, 3.681], [9.832, 2.077, 5.015], [2.607, 10.328, 7.037]], "Si": [[1.75, 4.009, 9.697], [8.877, 2.949, 9.019], [3.95, 4.946, 4.607], [9.218, 4.039, 2.0], [4.376, 7.356, 7.939], [4.465, 7.056, 10.231], [0.277, 5.783, 10.042], [10.676, 9.15, 0.289], [5.507, 5.45, 7.238], [1.6, 10.714, 0.507], [10.327, 2.19, 0.99], [4.363, 0.085, 4.225], [1.864, 2.482, 0.653], [8.183, 1.599, 5.164], [1.118, 7.91, 9.503], [6.755, 1.222, 10.324], [8.348, 8.005, 7.211], [0.28, 7.772, 3.006], [1.633, 6.168, 1.101], [8.376, 0.496, 2.355], [6.893, 3.863, 2.76], [2.509, 2.331, 4.962], [2.25, 9.811, 8.658], [1.129, 4.769, 5.612], [1.884, 9.786, 5.52], [9.335, 5.184, 6.848], [1.973, 3.239, 2.772], [5.7, 8.465, 5.674], [7.888, 9.434, 9.969], [4.921, 3.704, 8.485], [9.891, 10.333, 6.305], [2.669, 8.697, 2.896], [2.989, 2.553, 8.357], [2.669, 8.146, 0.403], [0.024, 1.064, 3.937], [6.37, 2.147, 7.545], [7.336, 10.258, 4.343], [10.418, 0.542, 9.243], [8.929, 5.37, 0.087], [8.362, 6.859, 4.561], [8.364, 8.295, 1.981], [6.131, 9.97, 8.099], [5.528, 4.032, 10.766], [6.36, 6.133, 2.295], [0.044, 7.503, 5.925], [3.815, 1.647, 10.372], [6.962, 4.14, 5.108], [7.334, 5.636, 8.81], [3.703, 10.39, 1.563], [3.041, 7.119, 6.09], [4.291, 10.129, 10.206], [3.792, 0.809, 7.033], [6.759, 6.77, 0.068], [4.271, 6.885, 3.385], [6.007, 1.756, 2.031], [0.302, 4.723, 3.337], [10.553, 2.35, 6.595], [3.443, 5.022, 0.158]]}}, "structure_relaxed_by_dft": {"cubic_cell_side_angstrom": 10.814, "positions_angstrom": {"N": [[1.343, 3.041, 6.158], [3.258, 3.531, 3.951], [0.9, 6.195, 2.651], [6.225, 10.394, 9.841], [0.349, 10.516, 5.087], [9.622, 3.522, 7.494], [7.597, 8.309, 0.421], [2.691, 5.496, 5.692], [5.447, 4.822, 5.54], [8.051, 9.7, 2.881], [0.084, 5.835, 6.498], [10.29, 0.787, 7.504], [3.799, 1.28, 5.391], [7.527, 1.832, 8.886], [1.637, 8.088, 5.796], [8.245, 4.389, 9.618], [5.348, 2.125, 0.202], [8.335, 5.251, 5.365], [10.032, 7.456, 4.396], [10.017, 0.953, 2.356], [7.196, 2.652, 6.07], [7.76, 6.986, 2.965], [5.512, 0.63, 7.43], [8.326, 10.736, 5.695], [1.259, 0.119, 9.584], [10.067, 8.312, 1.687], [2.979, 9.855, 4.231], [7.409, 7.916, 5.668], [9.949, 2.01, 10.066], [4.432, 7.495, 5.089], [5.728, 9.924, 4.733], [7.381, 1.07, 1.086], [8.621, 6.421, 7.862], [1.542, 1.756, 3.667], [9.908, 8.658, 6.826], [7.621, 9.091, 8.309], [4.681, 0.695, 2.62], [9.438, 10.122, 10.168], [5.217, 8.778, 7.294], [7.417, 1.136, 3.681], [9.846, 2.067, 5.014], [2.619, 10.329, 7.075]], "Si": [[1.79, 4.06, 9.735], [8.889, 2.954, 9.028], [3.952, 4.961, 4.587], [9.244, 4.033, 1.977], [4.408, 7.346, 7.951], [4.459, 7.222, 10.252], [0.285, 5.772, 10.097], [10.653, 9.115, 0.257], [5.519, 5.436, 7.225], [1.585, 10.651, 0.551], [10.39, 2.18, 0.999], [4.354, 0.077, 4.235], [1.925, 2.49, 0.632], [8.195, 1.6, 5.163], [0.981, 7.895, 9.413], [6.736, 1.215, 10.319], [8.343, 8.009, 7.207], [0.286, 7.763, 3.0], [1.683, 6.128, 1.124], [8.371, 0.5, 2.344], [6.895, 3.875, 2.715], [2.518, 2.331, 4.958], [2.229, 9.771, 8.691], [1.14, 4.763, 5.599], [1.898, 9.786, 5.547], [9.337, 5.176, 6.844], [1.984, 3.226, 2.755], [5.697, 8.466, 5.664], [7.857, 9.421, 9.984], [4.94, 3.722, 8.491], [9.894, 10.33, 6.307], [2.666, 8.696, 2.892], [2.992, 2.599, 8.33], [2.516, 8.198, 0.365], [0.04, 1.051, 3.938], [6.38, 2.161, 7.556], [7.34, 10.258, 4.338], [10.409, 0.534, 9.253], [8.919, 5.387, 0.096], [8.366, 6.858, 4.557], [8.36, 8.287, 1.982], [6.125, 9.968, 8.09], [5.605, 4.009, 10.756], [6.322, 6.167, 2.314], [0.052, 7.5, 5.924], [3.768, 1.574, 10.285], [6.967, 4.132, 5.081], [7.326, 5.66, 8.789], [3.691, 10.392, 1.594], [3.046, 7.122, 6.123], [4.272, 10.021, 10.269], [3.79, 0.837, 7.047], [6.756, 6.744, 0.074], [4.269, 6.914, 3.392], [5.97, 1.76, 2.014], [0.31, 4.704, 3.323], [10.561, 2.345, 6.599], [3.537, 5.094, 0.141]]}}, "run_times": ["melt and quenches on learned NEPs in LAMMPS, and an anneal on PET-MAD-S 1.6, 6 runs (100 atoms): 4,656 to 5,202 s each on 4 vCPUs (AMD EPYC).", "r²SCAN+rVV10 relaxation in VASP, 6 runs (100 atoms): 288 to 793 s each on 16 vCPUs (AMD EPYC, Intel Xeon).", "r²SCAN response to a field in VASP, with no result, 2 runs: 4,531 to 4,797 s each on 16 vCPUs (AMD EPYC).", "r²SCAN+rVV10 elastic constants in VASP, 6 runs (100 atoms): 464 to 819 s each on 16 vCPUs (AMD EPYC, Intel Xeon).", "HSE06 levels in VASP, 4 runs (100 atoms): 90 to 127 s each on 16 vCPUs (AMD EPYC).", "r²SCAN optical spectrum in VASP, 4 runs (100 atoms): 359 to 526 s each on 16 vCPUs (AMD EPYC).", "r²SCAN response to a field in VASP, 2 runs (100 atoms): 1,517 to 1,971 s each on 16 vCPUs (AMD EPYC).", "r²SCAN+rVV10 force constants in VASP, 2 runs (100 atoms): 489 to 763 s each on 16 vCPUs (AMD EPYC)."]}